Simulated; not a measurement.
{"formula": "CH4O7P2Pu", "space_group": "P-1", "property": "orbital make-up of the electronic states", "method": {"name": "r²SCAN+rVV10, with Löwdin's projections of the states", "program": "our DFT code", "known_error": "In our tests on 61 crystals, our DFT code and VASP agreed within 0.05 eV on a centre and 1 point on a share nine times in ten, but another choice of orbitals often changes a share by 10 to 60% of itself, and typically moves a centre by 0.1 eV, or by 0.3 for an early metal's d and 0.7 for a metal's p."}, "notes": ["Our DFT code projects the states on free atoms' orbitals, made orthogonal by Löwdin's method, and our own script averages over energy, so counts and shares are approximate.", "A shell's centre is the mean energy of the middle 80% of its filled states, over all its element's atoms, and its marks are the means around their 10% and 90% points. Its count includes its share of the bonds, so a formally empty shell has one too.", "What a shell has below the lowest energy that is counted, as in the 2s bands of N, O and F, is left out, so its count can be short.", "Energies are from the valence-band top, and states are counted down to −12 eV. A shell may have gaps between its marks, so its centre is a mean and needn't be a level. Weight in a distant band can pull a mark far out, and the centre too.", "In reality the 5f states of Pu are much changed by spin–orbit coupling and by correlation, which are left out, so their figures are only a rough guide.", "The shares of the highest filled and the lowest empty state are means over any states that are degenerate with them. Those within 0.3 eV can differ, since a flatter band nearby can outweigh that state.", "The rest of the states lies in shells that aren't named, such as most elements' outer s, or in no orbital, as between the atoms. Most metals' empty p shells aren't projected on, so their neighbours' counts and shares take in part of that weight.", "The d shell of Pu is wide enough to take in part of the neighbours' states, so its weight in the filled states can be too high.", "The remaining notes are on the crystal's structure and ground state.", "A partly filled 5f shell has several states in r²SCAN, and a calculation can end in one that is up to 0.1 eV per atom above the lowest, with another gap and another ranking of the magnetic orders.", "r²SCAN puts the filled 5f levels of plutonium too high and the empty ones too low, so the real gap may be much wider than r²SCAN's, as it was by 1.5 to 2 eV in our tests of three dioxides.", "r²SCAN+rVV10 can choose the wrong magnetic order, or give one to a crystal that really has none."], "caution": "The crystal's structure or ground state is in some doubt; see the notes after the results.", "structure": {"cell": {"a": 8.608, "b": 8.655, "c": 9.533, "alpha": 70.78, "beta": 73.02, "gamma": 82.67}, "sites": [["Pu", "2i", 0.1752, 0.4336, 0.2176], ["Pu", "2i", 0.3041, 0.0395, 0.7884], ["H", "2i", 0.0139, 0.8146, 0.8954], ["H", "2i", 0.0623, 0.8002, 0.0482], ["H", "2i", 0.1744, 0.9227, 0.459], ["H", "2i", 0.2957, 0.7779, 0.3767], ["H", "2i", 0.3056, 0.5623, 0.5626], ["H", "2i", 0.3544, 0.7557, 0.0908], ["H", "2i", 0.4673, 0.4489, 0.6311], ["H", "2i", 0.4939, 0.6166, 0.0769], ["C", "2i", 0.1984, 0.8712, 0.3637], ["C", "2i", 0.3749, 0.5447, 0.6467], ["P", "2i", 0.0223, 0.7717, 0.3752], ["P", "2i", 0.235, 0.4567, 0.8307], ["P", "2i", 0.2753, 0.0272, 0.1846], ["P", "2i", 0.4789, 0.7287, 0.6065], ["O", "2i", 0.0296, 0.3414, 0.4596], ["O", "2i", 0.0689, 0.5427, 0.8323], ["O", "2i", 0.0719, 0.6747, 0.2593], ["O", "2i", 0.096, 0.8397, 0.936], ["O", "2i", 0.1069, 0.0968, 0.665], ["O", "2i", 0.17, 0.1836, 0.1887], ["O", "2i", 0.2308, 0.2758, 0.8427], ["O", "2i", 0.2638, 0.964, 0.0562], ["O", "2i", 0.3003, 0.4745, 0.9582], ["O", "2i", 0.3563, 0.8516, 0.6638], ["O", "2i", 0.3831, 0.3192, 0.3146], ["O", "2i", 0.3845, 0.6406, 0.1349], ["O", "2i", 0.4515, 0.2097, 0.569], ["O", "2i", 0.4525, 0.0514, 0.1723]], "relaxed_in": "r²SCAN+rVV10", "starting_structure": "a measured one from the Crystallography Open Database"}, "values": {"filled_shells": {"Pu 6d": {"electrons_per_atom": 1.4, "centre_eV": -4.27, "lower_mark_eV": -7.4, "upper_mark_eV": -1.8}, "Pu 5f": {"electrons_per_atom": 4.7, "centre_eV": -1.01, "lower_mark_eV": -3.4, "upper_mark_eV": -0.2}, "H 1s": {"electrons_per_atom": 0.5, "centre_eV": -5.81, "lower_mark_eV": -8.2, "upper_mark_eV": -2.8}, "C 2p": {"electrons_per_atom": 3.6, "centre_eV": -4.31, "lower_mark_eV": -7.2, "upper_mark_eV": -1.4}, "P 3p": {"electrons_per_atom": 1.2, "centre_eV": -5.33, "lower_mark_eV": -6.5, "upper_mark_eV": -3.2}, "O 2p": {"electrons_per_atom": 4.9, "centre_eV": -3.16, "lower_mark_eV": -6.8, "upper_mark_eV": -1.1}}, "shares_within_0.3_eV_of_the_valence_band_top_percent": {"Pu 5f": 64, "O 2p": 31, "C 2p": 1, "the rest": 3}, "shares_within_0.3_eV_of_the_conduction_band_bottom_percent": {"Pu 5f": 90, "O 2p": 6, "the rest": 2}, "shares_of_the_highest_filled_state_percent": {"Pu 5f": 60, "O 2p": 36, "the rest": 3}, "shares_of_the_lowest_empty_state_percent": {"Pu 5f": 93, "O 2p": 4, "the rest": 2}, "other_spins_edge_below_the_valence_band_top_eV": 0.73, "other_spins_edge_above_the_conduction_band_bottom_eV": 0.92, "top_and_bottom_have_opposite_spins": false}, "ground_state": {"method": "r²SCAN+rVV10", "program": "our DFT code", "energy_above_hull_meV_per_atom": 67, "magnetic_order": "ferromagnetic", "kind_of_order_is_decided_in_this_method": false}, "notes_on_the_results": {"notes": ["The remaining notes are on the crystal's structure and ground state.", "One or more listed phases that could matter here are left out of all this, since they fall under Schedule 2B of the Chemical Weapons Convention, which covers precursors. So the energy above the hull may be too low.", "The ground state's moments on plutonium are the spins alone, without the orbital moments that spin–orbit coupling brings. The real moments on plutonium, and their order, may be quite different, or they may vanish.", "The magnetic order is undecided, since the lowest states are too close to rank with confidence.", "The gap depends on the order: in r²SCAN+rVV10 and on the same k-points, another state, with opposed spins and no net moment, has a gap that is 0.07 eV wider."]}, "run_times": {"this_property": ["Our DFT code, r²SCAN+rVV10 single point with density of states (60 atoms, 3×3×3 k-mesh, 7×7×7 k-mesh for the density of states, spin-polarised): 14 min on 16 vCPUs (Intel Xeon)."]}}